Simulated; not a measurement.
{"formula": "Ga4SnSe7", "space_group": "Pc", "property": "the gap and the moments in HISS, a hybrid with two range separations", "method": {"name": "a middle-range hybrid, starting from the crystal as relaxed in r²SCAN+rVV10", "program": "dft", "run_in": "HISS", "in_general": "HISS has exact exchange only at middle range (Lucero et al., 2012). Spin–orbit coupling and zero-point motion are left out. Allowing for those, in our tests it usually beat HSE06 in main-group semiconductors above 1.5 eV (tetrahedral ones mostly within 0.3), copper and silver halides, and wide-gap ionic crystals, though there it stays too narrow. Narrower gaps were too wide, and transition-metal oxides' by up to 3 eV. The DFT code gives the levels and the moments, and our own scripts find the band edges among them.", "caveats": ["The authors of HISS fitted its three parameters partly to the band gaps of a small set of solids, and this crystal may have been among them."]}, "notes": ["The DFT code calculated the crystal as relaxed in r²SCAN+rVV10, with no atom moved, in HISS, which has exact exchange only at middle range, on PBE: at most 36%, where two electrons are 0.8 Å apart, and none where they meet or are far apart."], "values": {"band_gap_by_HISS_in_eV": 2.94, "excess_of_the_least_direct_gap_over_the_band_gap_by_HISS_in_eV": 0.14}, "structure": {"cell": {"a": 7.592, "b": 6.676, "c": 13.044, "beta": 106.78}, "sites": [["Ga", "2a", 0, 0.0614, 0], ["Ga", "2a", 0.2489, 0.4238, 0.5076], ["Ga", "2a", 0.3726, 0.2476, 0.2429], ["Ga", "2a", 0.5031, 0.073, 0.0028], ["Sn", "2a", 0.847, 0.3685, 0.1936], ["Se", "2a", 0.0909, 0.0583, 0.194], ["Se", "2a", 0.2115, 0.2444, 0.9232], ["Se", "2a", 0.3727, 0.413, 0.695], ["Se", "2a", 0.487, 0.2683, 0.4393], ["Se", "2a", 0.6096, 0.0537, 0.1965], ["Se", "2a", 0.7293, 0.2676, 0.9535], ["Se", "2a", 0.9539, 0.2745, 0.4344]], "relaxed_in": "r²SCAN+rVV10", "starting_structure": "a measured one from the Crystallography Open Database"}, "notes_on_the_results": {"notes": ["Band gap (HISS): 2.94 eV, indirect, from the zone-boundary point k = (0.5, 0, 0) to Γ. The least direct gap is 3.09 eV, at Γ. r²SCAN+rVV10's own gap is 2.14 eV, and its least direct gap is 2.21 eV. Here k is in the reciprocal axes of the conventional cell."]}, "run_times": {"this_calculation": ["HISS single point with band energies (24 atoms, 18 k-points, bands at 8 k-points): 4.7 min on 32 vCPUs (AMD EPYC)."]}}